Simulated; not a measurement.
{"formula": "Rb5Co2O4", "space_group": "P-1", "property": "magnetic ordering temperature, exchange couplings and magnons", "method": {"name": "r²SCAN linear response, with a classical Monte Carlo", "program": "The DFT code and UppASD 6.0.2", "known_error": "On insulators it came within a fifth of the measured ordering temperature for 10 of 16 in our first test, but within a quarter for only 3 of 11 in a second, where it gave 0.5 to 5 times the measured one."}, "notes": ["The spins are turned slightly, with all the electrons free to relax, and the energy is mapped on E = −Σ J e·e over pairs of unit vectors, so a positive J favours parallel spins.", "The response is on a k-mesh of 64 points, with 232 empty bands and a smearing of 0.05 eV.", "The Curie–Weiss temperature is much rougher than an ordering temperature, and can have the wrong sign where couplings compete.", "A coupling's neighbours are the number of such pairs that an atom of its first site has, on average.", "An element's sites are numbered as they come in the structure.", "The remaining notes are on the crystal's structure and ground state.", "r²SCAN can choose the wrong magnetic order, or give one to a crystal that really has none.", "r²SCAN puts the magnetic metals Cr, Fe and Co too low in energy beside many of their compounds, so this crystal's energy above the hull may be too high."], "caution": "The crystal's structure or ground state is in some doubt; see the notes after the results.", "structure": {"cell": {"a": 6.932, "b": 9.193, "c": 9.569, "alpha": 62.03, "beta": 90, "gamma": 71.86}, "sites": [["Rb", "2i", 0.0989, 0.1692, 0.2215], ["Rb", "2i", 0.0985, 0.5607, 0.2223], ["Rb", "2i", 0.2664, 0.9513, 0.9762], ["Rb", "2i", 0.384, 0.3559, 0.6362], ["Rb", "2i", 0.3765, 0.8342, 0.6146], ["Co", "2i", 0.0171, 0.2078, 0.5791], ["Co", "2i", 0.39, 0.4248, 0.971], ["O", "2i", 0.1838, 0.8027, 0.3082], ["O", "2i", 0.2312, 0.2076, 0.4808], ["O", "2i", 0.3167, 0.2663, 0.9558], ["O", "2i", 0.3143, 0.6441, 0.9489]], "relaxed_in": "r²SCAN", "starting_structure": "a calculated one from the Materials Project"}, "values": {"neel_temperature_K": null, "mean_field_temperature_K": null, "curie_weiss_temperature_K": -343, "model_keeps_the_order": true, "magnon_bandwidth_meV": null, "mean_spins_with_what_they_induce_μB": {"Co1": 2.01, "Co2": 2.81}, "chief_couplings": [{"pair": "Co2–Co2", "distance_Å": 2.56, "neighbours": 1, "spins": "opposed", "J_meV": -132.5}, {"pair": "Co1–Co1", "distance_Å": 4.77, "neighbours": 1, "spins": "opposed", "J_meV": -0.7}, {"pair": "Co1–Co1", "distance_Å": 4.79, "neighbours": 1, "spins": "opposed", "J_meV": -0.6}, {"pair": "Co1–Co2", "distance_Å": 4.95, "neighbours": 1, "spins": "opposed", "J_meV": -0.7}, {"pair": "Co1–Co2", "distance_Å": 6.07, "neighbours": 1, "spins": "parallel", "J_meV": 0.12}]}, "ground_state": {"method": "r²SCAN", "program": "dft", "energy_above_hull_meV_per_atom": 4, "magnetic_order": "antiferromagnetic"}, "notes_on_the_results": {"notes": ["In this calculation it is an insulator. The moments on O1 (0.14 μB), O2 (0.14 μB) and O3 (0.23 μB) count as induced, and not as spins.", "All of one atom's couplings add up to: Co1 +2.20, Co2 +134 meV. In such a sum each counts as positive where it favours this order. The model fades them out between 7 and 14 Å, and each sum is of the faded ones, though the chief couplings are given whole. In the model, parallel spins lie 68 meV per spin above this order, with the structure held.", "In the model this order is stable against every small turn, so no spiral, canting or other order lies lower.", "In a classical Monte Carlo (UppASD) it is disordered even at a twenty-fifth of the 513 K of mean field, so no ordering temperature or magnons are given. Its couplings of over a twentieth of the strongest join the spins only into small groups.", "With the same couplings, quantum spins that all had one S would have mean-field and Curie–Weiss temperatures (S + 1)/S times as large as these classical ones. But the model's moments differ in size, and if the real spins do too, no such factor holds.", "The remaining notes are on the crystal's structure and ground state.", "Without a U, the gap in r²SCAN of a compound with moments on an open d shell can be several times too narrow."]}, "run_times": {"this_property": ["r²SCAN single point (22 atoms, 36 k-points, spin-polarised, light settings): 42 s on 16 vCPUs (AMD EPYC).", "r²SCAN single point with exchange couplings (22 atoms, 64 k-points, spin-polarised): 12 min on 32 vCPUs (AMD EPYC).", "UppASD, classical Heisenberg Monte Carlo temperature scan with the model's ground state and spin waves (4 spins and 180 couplings per cell, supercells of some thousands of spins): 5 s on 16 vCPUs (Intel Xeon).", "Together these used 6.7 vCPU-hours."]}}